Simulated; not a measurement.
{"formula": "SrCaAs2", "space_group": "P-62m", "property": "Raman spectrum", "method": {"name": "harmonic modes at Γ, from force constants by displacements in r²SCAN+rVV10, and Born charges and Raman tensors by perturbation theory in r²SCAN, with Placzek's formula for a powder's areas at 532 nm and 300 K, off resonance", "program": "The DFT code, with our own scripts for the modes, their symmetries and their areas", "known_error": "In our tests on 40 insulators, half of 110 measured Raman lines were met within 1.4%, and nine in ten within 7%; the line of largest area was the one that is measured strongest in 8 of 10 crystals (whose spectra we took from memory), and no efficiency was set against a measured one."}, "notes": ["Strongest means of largest area. Widths aren't calculated, and a narrow line may stand taller.", "Only a few kinds of bond are examined in naming a mode's motion, so it may also stretch others.", "Polar modes are given at their transverse frequencies, with only the Raman area that is scattered within about 15 cm⁻¹ of those. Their longitudinal and oblique waves scatter at other frequencies, and are left out of the lines, the total and the shares.", "Stability away from Γ wasn't calculated."], "caution": "Some of these results are doubtful; see the notes after them.", "structure": {"cell": {"a": 8.027, "c": 6.083}, "sites": [["Sr", "3f", 0.3544, 0, 0], ["Ca", "3g", 0.6856, 0, 0.5], ["As", "2e", 0, 0, 0.2118], ["As", "4h", "1/3", "2/3", 0.2946]], "relaxed_in": "r²SCAN+rVV10", "starting_structure": "a calculated one, made by putting other elements into a structure from the Materials Project or the Crystallography Open Database and relaxing it with the learned potential PET-OMat"}, "values": {"lines_allowed_by_symmetry": 15, "strongest_line_cm-1": 239, "strongest_line_percent_of_area": 33, "strongest_line_efficiency_1e-9_per_cm_per_sr": 14000, "total_efficiency_1e-9_per_cm_per_sr": 41000, "lines": [{"frequency_cm-1": 98, "symmetry": "E″", "area_percent_of_strongest": "<1", "kinetic_energy_and_motion": "Sr 59%, As 41%"}, {"frequency_cm-1": 105, "symmetry": "E′", "area_percent_of_strongest": "<1", "kinetic_energy_and_motion": "Sr 57%, As 43%"}, {"frequency_cm-1": 105, "symmetry": "E″", "area_percent_of_strongest": 2, "kinetic_energy_and_motion": "As 97%; turns As₂ groups"}, {"frequency_cm-1": 112, "symmetry": "A1′", "area_percent_of_strongest": 60, "kinetic_energy_and_motion": "Sr 74%"}, {"frequency_cm-1": 118, "symmetry": "E″", "area_percent_of_strongest": "<1", "kinetic_energy_and_motion": "As 89%; turns As₂ groups"}, {"frequency_cm-1": 122, "symmetry": "E′", "area_percent_of_strongest": "<1", "kinetic_energy_and_motion": "As 79%, Ca 21%; shifts As₂ groups"}, {"frequency_cm-1": 138, "symmetry": "E″", "area_percent_of_strongest": 1, "kinetic_energy_and_motion": "As 61%, Sr 39%; turns As₂ groups"}, {"frequency_cm-1": 140, "symmetry": "E′", "area_percent_of_strongest": "<1", "kinetic_energy_and_motion": "Sr 63%, As 21%, Ca 16%"}, {"frequency_cm-1": 164, "symmetry": "E′", "area_percent_of_strongest": "<1", "kinetic_energy_and_motion": "As 53%, Sr 47%"}, {"frequency_cm-1": 165, "symmetry": "E″", "area_percent_of_strongest": "<1", "kinetic_energy_and_motion": "Ca 89%"}, {"frequency_cm-1": 187, "symmetry": "A1′", "area_percent_of_strongest": 96, "kinetic_energy_and_motion": "As 48%, Ca 29%, Sr 23%"}, {"frequency_cm-1": 189, "symmetry": "E′", "area_percent_of_strongest": "<1", "kinetic_energy_and_motion": "Ca 72%, As 26%"}, {"frequency_cm-1": 200, "symmetry": "E′", "area_percent_of_strongest": "<1", "kinetic_energy_and_motion": "Ca 76%, As 23%"}, {"frequency_cm-1": 216, "symmetry": "A1′", "area_percent_of_strongest": 38, "kinetic_energy_and_motion": "Ca 51%, As 47%"}, {"frequency_cm-1": 239, "symmetry": "A1′", "area_percent_of_strongest": 100, "kinetic_energy_and_motion": "As 94%; stretches As–As"}], "optical_modes_by_where_symmetry_allows_them": {"Raman": "4A1′ + 5E″", "infrared": "3A2″", "Raman and infrared": "6E′", "neither Raman nor infrared": "A1″ + 3A2′"}, "mean_electronic_permittivity": 7.72}, "ground_state": {"method": "r²SCAN+rVV10", "program": "dft", "energy_above_hull_meV_per_atom": 9, "magnetic_order": "none"}, "notes_on_the_results": {"notes": ["The line at 187 cm⁻¹ is 96% as strong as the strongest, so a small error could make them change places.", "In the vibration at 239 cm⁻¹, with the largest move of an atom taken as 0.1 Å, the first-order changes of length include +0.03 to +0.20 Å for As–As (2.50 to 2.58 Å long, and changing most at 2.50), −0.04 to +0.06 Å for Ca–As (3.02 to 3.07 Å long, and changing most at 3.02) and −0.06 to +0.01 Å for Sr–As (3.12 to 3.15 Å long, and changing most at 3.15).", "For the three strongest lines, the sites with at least 15% of the kinetic energy are: As2 (93%) in the A1′ line at 239 cm⁻¹; As1 (48%), Ca (29%) and Sr (23%) in the A1′ line at 187 cm⁻¹; Sr (74%) in the A1′ line at 112 cm⁻¹. An element's sites are numbered in the structure's order.", "With a least direct gap of only 1.07 eV in r²SCAN+rVV10, the Raman strengths are rough, and in our test a gap of 1.2 eV gave ZnO the wrong strongest line. They grow fast as a gap narrows, so any error in the gap shows in them, and a laser of 2.33 eV that is near the real gap, or above it, gives other strengths, by resonance.", "The remaining notes are on the crystal's structure and ground state.", "The crystal lies 9 meV per atom above another structure of this formula, one from our own calculations in space group P6_3/mmc.", "In r²SCAN+rVV10, a gap as narrow as this crystal's is often half the real one, or less."]}, "run_times": {"this_property": ["r²SCAN+rVV10 finite-difference Γ-point phonons with their ground state (12 atoms, 80 k-points): 62 s on 16 vCPUs (AMD EPYC).", "r²SCAN DFPT permittivity and Born charges with their ground state (12 atoms, 80 k-points, 288-point k-mesh for the density and further k-points of its own for the field's response): 2.0 min on 16 vCPUs (AMD EPYC).", "r²SCAN DFPT Raman tensors and χ⁽²⁾ with their ground state (12 atoms, 36 k-points, 891-point k-mesh for the density and further k-points of its own for the field's response): 20 min on 16 vCPUs (Intel Xeon).", "Together these used 6.1 vCPU-hours."]}}